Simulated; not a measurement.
{"fragment": "HCO", "formula": "CHO", "covered_by": "(CH3)3CN*, 3 in the cell, or 1.7 a nm²", "face": "Mo(110)", "about": "Part of a network of reactions for the thermal atomic layer deposition of Mo on itself. The slab was cut from the crystal at rev-vdW-DF2's lattice (a = 3.149 Å), and is 6.7 Å thick, with its lowest 50% of atoms held. In rev-vdW-DF2's tests of this slab with Cl, CO and an adatom, a finer k-mesh than the energies' moved an energy of adsorption by up to 0.03 eV (1.5%), a wider cell (where the site was the same) by 0.02 eV (0.8%), and more held layers by 0.02 eV (0.9%), where the percentages are of those energies' mean size. ", "method": "Plane-wave PAW DFT in our DFT code. rev-vdW-DF2 made the structures and vibrations, from starts that learned potentials proposed, and r²SCAN+rVV10, optB88-vdW and RPBE are single points on those structures. optB88-vdW is close kin to rev-vdW-DF2, so their agreement shows little. RPBE has no dispersion, so it binds large fragments too weakly, to the slab and to each other. A star marks what is adsorbed. Energies are electronic, with no zero-point energy unless they say so. PET-MAD ran with D3 dispersion. The slab is Mo100, with its lowest 50 atoms held, in a cell of 1.75 nm² by 25 Å, with a dipole correction. Its k-mesh is 2×2 shifted for structures and 3×3 for energies, which are extrapolated from a Gaussian smearing of 0.2 eV. Each energy had a search for lower electronic states. rev-vdW-DF2's also tested for a magnet, and the other methods have spin only where it found one. In a bond or a structure the slab's atoms are marked (s) and the layer's (l), and z is from the slab's highest atom under the layer alone. Atoms count as bonded within 1.22 times the sum of their covalent radii plus 0.1 Å, and hollows of different stacking aren't told apart. Wavenumbers are with the slab held still, so by the reduced mass the stretch of a bond to one of its atoms is too low, by up to about half where that atom is much the lighter. The layer is held still too, so the stretch of a heavy atom's bond to one of its light atoms can be several times too low. The layer's copies are spectators, and whatever the equation names is added to them. Every structure has that same count, which stay whole on the slab but are arranged anew, and its energy is taken against the layer alone, as its own search arranged it, which needn't be the lowest way. What is added can squeeze the spectators into the rest of a small cell, which can cost more than on a wide face at this coverage. Only a metal atom that is added, bare or in a complex, may bond to spectators, and not if one of its ligands is their like. Any other bond to one counts as another species, and so as another step. Whether such a layer would form, or last at a process's temperature, isn't tested here.", "the_layer_alone_in_rev-vdW-DF2": {"copies_by_their_bonds": {"N to 3 Mo": 3}}, "known_errors": ["Against 9 binding energies of H, O and small molecules on Ru, Rh and Ir, derived from measurements, the mean absolute error was 0.33 eV (29% of the mean size) in rev-vdW-DF2, 0.49 (43%) in r²SCAN+rVV10, 0.33 (29%) in optB88-vdW and 0.29 (25%) in RPBE. In rev-vdW-DF2, all of them were too strong. RPBE's error is mostly that of NH₃ and two alkanes, which it binds too weakly or not at all. In rev-vdW-DF2, 7 differences between them of over 0.2 eV (0.61 on average) were 25% off, and 100% had the right sign. So rev-vdW-DF2 missed our pass mark (0.2 eV and 25%, with differences under 50% off and 85% right in sign). Trends between faces are barely tested. No measured case had a halogen, a precursor or a large ligand, or was on Mo or a compound.", "That check is of clean faces. Among spectators only two values were checked, water's binding among O on Ru and CO's barrier to burning among O on Rh (with 0.44 of a layer, against the measured 0.5), and the mean absolute error was 0.18 eV (20% of the mean size) in rev-vdW-DF2, 0.33 (37%) in r²SCAN+rVV10, 0.18 (21%) in optB88-vdW and 0.27 (30%) in RPBE. These are too few for a pass.", "A lower arrangement may exist. A fragment that is no step's reactant has seldom had such a start.", "Of 161 random states and tops on covered faces, a search twice as long from another seed found one lower by over 0.1 eV for 29 (18%), by 1.12 eV at most, and only a higher one for 25. It found one for 1 of the 2 that had none.", "In 14 random cases with no spin in the narrower cells, VASP's r²SCAN+rVV10 gave the saddles' heights over their two ends within 0.008 eV of this program's on average (1.0% of their mean size), and 0.04 eV at worst."], "search": "The learned potential PET-MAD relaxed 73 starts, and then 32 changes to the lowest. Some were set aside, as it broke up (3 starts). Another learned potential relaxed the lowest again. DFT relaxed 4 of the proposed structures.", "reaction": "CH4(g) + H2O(g) → HCO* + 2.5 H2(g)", "its_energy_eV": {"covered": {"rev-vdW-DF2": 0.11, "r²SCAN+rVV10": 0.15, "optB88-vdW": 0.08, "RPBE": 0.9, "range": "0.82 eV, 265% of their mean size (0.07 eV without RPBE)", "signs": "agree"}, "clean": {"rev-vdW-DF2": 0.19, "r²SCAN+rVV10": 0.25, "optB88-vdW": 0.16, "RPBE": 0.96}}, "rise_from_the_clean_face_eV": {"rev-vdW-DF2": -0.08, "r²SCAN+rVV10": -0.1, "optB88-vdW": -0.08, "RPBE": -0.06, "range": "0.04 eV, of values near zero (0.02 eV without RPBE)", "signs": "agree"}, "in_rev-vdW-DF2": {"bonded": "C to 3 Mo; O to 2 Mo", "bonded_on_the_clean_face": "C to 3 Mo; O to 2 Mo", "bonds_to_the_slab_Å": {"C1–Mo(s)": [2.14, 2.34, 2.34], "O3–Mo(s)": [2.07, 2.17]}, "own_bonds_Å": {"C1–H2": 1.1, "C1–O3": 1.44}, "bader_charge_e": -1.22, "bader_charges_e": {"C1": -0.23, "H2": 0.04, "O3": -1.03}, "work_function_eV": {"the_layer_alone": 3.92, "with_it": 3.89}, "wavenumbers_cm-1": "175 290 338 407 472 633 830 1155 2923", "to_the_nearest_spectators_Å": ["H2–H(l) 3.27", "O3–H(l) 3.53", "C1–H(l) 4.17"], "structure_Å": "C1 0.00 0.00 1.45; H2 0.40 -0.32 2.43; O3 -0.56 1.32 1.56; Mo(s) -1.16 -1.02 -0.03; Mo(s) 1.60 -0.85 -0.03; Mo(s) 0.78 1.69 0.03; Mo(s) -2.03 1.71 0.01; H(l) 2.39 -2.84 2.97; H(l) -3.80 0.64 2.82; H(l) -2.47 -3.05 2.87"}, "notes": ["Some of the clean face's values are from a cell of another width."], "run_times": ["a search for a fragment's layers with the learned potential PET-MAD (226 atoms): 4,236 s on 16 vCPUs (AMD EPYC).", "anneals by molecular dynamics, and relaxations with a learned potential, and not DFT (142 atoms): 165 s on one shared H100.", "relaxations with a learned potential, and not DFT, 2 runs (142 to 145 atoms): 2 s each on one shared H100.", "rev-vdW-DF2 relaxation of a slab in our DFT code, 8 runs (142 to 145 atoms): 279 to 869 s each on 16 vCPUs (AMD EPYC, Intel Xeon).", "rev-vdW-DF2 single point on a slab in our DFT code, with a search for lower electronic states, 2 runs (142 atoms): 83 to 881 s each on 16 vCPUs (AMD EPYC).", "a search for a fragment's poses with the learned potential PET-MAD (103 atoms): 127 s on 16 vCPUs (Intel Xeon).", "a search for a fragment's poses among spectators with the learned potential PET-MAD (145 atoms): 349 s on 16 vCPUs (AMD EPYC).", "r²SCAN+rVV10 single point on a slab in our DFT code, with a search for lower electronic states, 2 runs (142 to 145 atoms): 296 to 419 s each on 16 vCPUs (AMD EPYC, Intel Xeon).", "optB88-vdW single point on a slab in our DFT code, with a search for lower electronic states, 2 runs (142 to 145 atoms): 107 to 123 s each on 16 vCPUs (AMD EPYC).", "RPBE single point on a slab in our DFT code, with a search for lower electronic states, 2 runs (142 to 145 atoms): 97 to 143 s each on 16 vCPUs (AMD EPYC, Intel Xeon).", "a run of our DFT code that needed more memory (145 atoms): 239 s on 16 vCPUs (AMD EPYC).", "rev-vdW-DF2 single point on a slab in our DFT code, with a search for lower electronic states (145 atoms): 503 s on 32 vCPUs (Intel Xeon).", "rev-vdW-DF2 force constants of an adsorbate by finite differences in our DFT code (145 atoms): 926 s on 16 vCPUs (AMD EPYC)."]}